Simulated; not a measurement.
{"formula": "Ti3Ge", "space_group": "Pm-3m", "property": "electric field gradients and quadrupole couplings", "method": {"name": "r²SCAN", "program": "dft", "known_error": "In our tests on 74 crystals, 83 quadrupole couplings of various elements lay typically 10% from the measured ones, and within 25% four times in five, though small ones can be far off."}, "notes": ["The gradients are for atoms at rest. Vzz is the tensor's principal value of largest size. A coupling is the size of eQVzz/h, for the isotope's tabulated quadrupole moment Q (Stone, IAEA, INDC(NDS)-0833, 2021)."], "caution": "The crystal's structure or ground state is in some doubt; see the notes after the results.", "structure": {"cell": {"a": 3.997}, "sites": [["Ti", "3c", 0, 0.5, 0.5], ["Ge", "1a", 0, 0, 0]], "relaxed_in": "r²SCAN", "starting_structure": "a calculated one from the Open Quantum Materials Database"}, "values": {"sites": {"Ti": {"Vzz_1e21_V_per_m2": -5.27, "asymmetry": 0.0, "Vzz_axis": "along ⟨100⟩", "isotope": "49Ti", "quadrupole_coupling_size_MHz": 31.5, "highest_NQR_line_MHz": 6.75}, "Ge": {"Vzz_1e21_V_per_m2": 0.0}}}, "ground_state": {"method": "r²SCAN", "program": "dft", "energy_above_hull_meV_per_atom": 89, "magnetic_order": "none"}, "notes_on_the_results": {"notes": ["Among the atoms of Ti, Vzz lies along 3 different directions.", "The remaining notes are on the crystal's structure and ground state.", "Another structure of this formula, one built by analogy in space group P4_2/n, lies 83 meV per atom below the crystal.", "Another structure of this formula, one from the Materials Project in space group I-4, lies 73 meV per atom below the crystal."]}, "run_times": {"this_property": ["r²SCAN single point with electric field gradients, 2 runs (4 atoms): 20 s (6,912 k-points) and 37 s (16,384 k-points) on 4 vCPUs (Intel Xeon)."]}}